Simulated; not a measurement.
{"material": "amorphous Co₈₀B₁₀Si₁₀", "nominal_atomic_percent": {"B": 10.0, "Co": 80.0, "Si": 10.0}, "how_its_cells_were_made": "The learned potential PET-OMat-S 1.0 cooled 4 melts of about 100 atoms (starting temperature 2400 to 2900 K) at 66 to 79 K/ps, with its pressure corrected to DFT's, to 45% of their starting temperature, and then to 300 K in a few ps. VASP, in r²SCAN at one k-point, with collinear spin from a ferromagnetic start, then relaxed each glass's atoms and volume at 0 K. So fast a quench leaves more disorder than a real glass has, and the composition may really crystallise or unmix.", "cell": "Number 2 of 4. One cell's values scatter about the glass's.", "atoms_in_the_cell": {"B": 10, "Co": 80, "Si": 10}, "structure": {"method": "A learned potential's quench, relaxed in r²SCAN by VASP.", "cubic_cell_side_angstrom": 10.135, "positions_angstrom": {"B": [[8.0, 5.14, 8.68], [3.88, 0.54, 9.98], [0.6, 0.39, 5.44], [1.65, 3.09, 0.9], [6.14, 1.93, 8.34], [8.83, 3.23, 6.75], [3.18, 0.96, 3.83], [8.61, 8.2, 9.85], [5.09, 6.77, 9.49], [5.68, 2.4, 6.67]], "Co": [[1.23, 3.98, 2.89], [2.78, 4.69, 0.89], [2.34, 1.94, 6.98], [0.37, 4.73, 0.54], [7.07, 3.57, 5.74], [3.71, 0.3, 2.05], [9.85, 9.95, 9.5], [9.92, 7.95, 8.15], [7.09, 7.92, 4.26], [4.14, 2.14, 8.41], [5.55, 2.16, 2.78], [0.95, 6.08, 8.9], [7.43, 5.35, 4.12], [7.67, 9.14, 8.32], [1.57, 2.02, 4.62], [8.54, 6.21, 0.13], [7.04, 9.55, 5.81], [8.01, 1.45, 9.31], [0.46, 6.16, 6.59], [4.9, 9.74, 4.18], [1.93, 1.03, 9.47], [3.31, 2.86, 2.95], [2.46, 7.62, 7.12], [4.55, 4.02, 6.64], [9.45, 4.17, 4.49], [8.22, 3.69, 10.1], [4.13, 2.03, 5.2], [6.92, 6.65, 8.08], [0.69, 8.35, 5.64], [5.77, 8.64, 2.2], [1.27, 5.91, 4.39], [1.78, 9.34, 1.17], [6.32, 5.24, 10.09], [9.41, 5.83, 2.44], [3.32, 8.12, 2.45], [3.52, 9.74, 8.13], [7.04, 4.13, 2.03], [0.24, 7.62, 0.61], [9.79, 1.7, 3.2], [8.39, 8.04, 2.14], [0.69, 3.68, 6.28], [3.06, 6.59, 9.5], [0.59, 7.91, 3.05], [6.39, 1.42, 4.93], [9.19, 9.45, 4.25], [6.77, 6.39, 2.15], [1.25, 9.97, 7.43], [2.42, 4.97, 7.38], [2.74, 7.85, 4.59], [5.14, 0.41, 6.73], [7.69, 9.77, 0.62], [4.24, 4.42, 9.2], [5.75, 0.27, 9.19], [7.29, 0.11, 3.16], [3.56, 2.37, 0.61], [10.08, 1.82, 7.9], [7.83, 1.82, 1.57], [5.2, 4.22, 4.18], [6.61, 7.77, 0.15], [9.21, 9.92, 6.76], [10.06, 2.11, 0.28], [9.72, 10.02, 1.81], [6.56, 3.88, 8.06], [5.98, 2.72, 0.12], [1.84, 3.35, 9.01], [4.17, 8.66, 0.15], [9.17, 6.86, 4.53], [9.23, 1.79, 5.41], [4.7, 8.18, 5.98], [8.44, 5.3, 6.67], [2.85, 10.0, 5.67], [4.55, 6.5, 1.31], [9.79, 4.19, 8.43], [1.62, 1.46, 1.97], [3.68, 6.0, 5.52], [3.35, 5.43, 3.18], [7.57, 1.51, 7.06], [4.58, 6.24, 7.65], [5.08, 6.9, 3.83], [1.53, 9.89, 3.63]], "Si": [[1.66, 6.3, 1.87], [4.83, 4.18, 1.68], [1.8, 8.56, 9.19], [6.11, 5.75, 6.0], [5.73, 0.61, 1.21], [5.44, 8.44, 8.15], [7.68, 2.73, 3.72], [8.3, 7.68, 6.49], [2.76, 3.94, 5.02], [9.28, 3.58, 2.05]]}}, "density": {"method": "The volume that VASP's r²SCAN gave after the learned potential's quench.", "known_error": "Against 31 measured amorphous metals it was 3% high on average, and its root-mean-square error in a change was 9%.", "g_per_cm3": 8.14}}